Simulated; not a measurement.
{"formula": "Sr2CuAu4Sn3", "space_group": "P-4m2", "property": "orbital make-up of the electronic states", "method": {"name": "r²SCAN, with Löwdin's projections of the states", "program": "our DFT code", "known_error": "In our tests on 61 crystals, our DFT code and VASP agreed within 0.05 eV on a centre and 1 point on a share nine times in ten, but another choice of orbitals often changes a share by 10 to 60% of itself, and typically moves a centre by 0.1 eV, or by 0.3 for an early metal's d and 0.7 for a metal's p."}, "notes": ["Our DFT code projects the states on free atoms' orbitals, made orthogonal by Löwdin's method, and our own script averages over energy, so counts and shares are approximate.", "A shell's centre is the mean energy of the middle 80% of its filled states, over all its element's atoms, and its marks are the means around their 10% and 90% points. Its count includes its share of the bonds, so a formally empty shell has one too.", "Energies are from the Fermi level, and states are counted down to −12 eV, or −17 for Sn 5s and Sn 5p. A shell may have gaps between its marks, so its centre is a mean and needn't be a level. Weight in a distant band can pull a mark far out, and the centre too.", "Densities of states are of both spins, and are converged to about 5%, except beside narrow peaks and in dips. Those at the Fermi level are averaged over about 0.1 eV, so beside a steep edge they take in its tail.", "The rest of the states lies in shells that aren't named, such as most elements' outer s, or in no orbital, as between the atoms. Most metals' empty p shells aren't projected on, so their neighbours' counts and shares take in part of that weight.", "The empty d shell of Sr is projected on for the shares, and not for the counts.", "The d shell of Sr is wide enough to take in part of the neighbours' states, so its weight at the Fermi level can be too high.", "These states are calculated without spin–orbit coupling, which would split Au 5d and Sn 5p."], "structure": {"cell": {"a": 4.692, "c": 10.843}, "sites": [["Sr", "2g", 0, 0.5, 0.2476], ["Cu", "1a", 0, 0, 0], ["Au", "1c", 0.5, 0.5, 0.5], ["Au", "1d", 0, 0, 0.5], ["Au", "2g", 0, 0.5, 0.8814], ["Sn", "1b", 0.5, 0.5, 0], ["Sn", "2g", 0, 0.5, 0.6341]], "relaxed_in": "r²SCAN", "starting_structure": "a calculated one from the Alexandria database"}, "values": {"filled_shells": {"Cu 3d": {"electrons_per_atom": 9.8, "centre_eV": -2.26, "lower_mark_eV": -3.4, "upper_mark_eV": -1.7}, "Au 5d": {"electrons_per_atom": 9.7, "centre_eV": -4.98, "lower_mark_eV": -5.9, "upper_mark_eV": -3.6}, "Sn 5s": {"electrons_per_atom": 1.6, "centre_eV": -7.6, "lower_mark_eV": -9.5, "upper_mark_eV": -2.2}, "Sn 5p": {"electrons_per_atom": 3.3, "centre_eV": -2.95, "lower_mark_eV": -6.0, "upper_mark_eV": -0.5}}, "states_at_the_fermi_level_per_eV_per_atom": 0.33, "mean_states_per_eV_per_atom_in_ranges_from_the_fermi_level": {"−1.5 to 0 eV": 0.44, "−0.3 to 0 eV": 0.36, "0 to 0.3 eV": 0.35, "0 to 1.5 eV": 0.33}, "shares_at_the_fermi_level_percent": {"Sn 5p": 43, "Sr 4d": 22, "Au 5d": 11, "Sn 5s": 4, "Cu 3d": 2, "the rest": 18}, "states_at_the_fermi_level_per_eV_per_atom_of_its_element": {"Sr 4d": 0.37, "Cu 3d": 0.079, "Au 5d": 0.091, "Sn 5s": 0.04, "Sn 5p": 0.48}}, "ground_state": {"method": "r²SCAN", "program": "our DFT code", "energy_above_hull_meV_per_atom": 30, "magnetic_order": "none"}, "notes_on_the_results": {"notes": ["Within 1.5 eV of the Fermi level the density of states, per eV and atom and averaged over about 0.1 eV, is highest (0.60) at the lower end of that range. Within 1.5 eV of the Fermi level it is lowest (0.24) at the upper end of that range."]}, "run_times": {"this_property": ["Our DFT code, r²SCAN single point with density of states, 2 runs (10 atoms, 256 k-points, 1,176-point k-mesh for the density of states): 45 to 51 s each on 16 vCPUs (AMD EPYC).", "Of these, the runs added for the analysis of the shells (methods run: r²SCAN) used 12 vCPU-minutes.", "Of these, the runs added for the analysis of the Fermi level (methods run: r²SCAN) used 14 vCPU-minutes.", "A calculation may also rest on runs that weren't added for it."]}}